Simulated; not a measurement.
{"formula": "Rb2NbCl4F2", "space_group": "C2/m", "property": "effective masses", "method": {"name": "r²SCAN+rVV10 without spin–orbit coupling or phonons, as the bare bands' conductivity masses, averaged over each edge's carriers at 300 K", "program": "The DFT code and BoltzTraP2 26.3.1"}, "notes": ["A carrier's mass is the harmonic mean over directions.", "The distance to the next band is the least at one k-point, among the states within 0.1 eV of the edge.", "The moments are held in their order, which a real crystal may have lost at 300 K. Another order, even of nearly the same energy, can halve or double a heavy mass.", "Values are capped at 50 mₑ. A heavier mass is only rough, and the interpolation's noise can make it far too light.", "The remaining notes are on the crystal's structure and ground state.", "Without a U, the gap in r²SCAN+rVV10 of a compound with moments on an open d shell can be several times too narrow.", "r²SCAN+rVV10 can choose the wrong magnetic order, or give one to a crystal that really has none."], "caution": "Some of these results are doubtful; see the notes after them.", "values": {"electron_mass_mₑ": 15, "electron_masses_by_direction_mₑ": {"along b": 8.7, "along a": 12, "normal to the ab plane": "over 50"}, "electron_density_of_states_mass_mₑ": 9.6, "effective_density_of_conduction_states_at_300_K_per_cm3": 7.4e+20, "distance_to_the_next_conduction_band_of_its_spin_eV": 0.01, "hole_mass_mₑ": "over 50", "hole_masses_by_direction_mₑ": {"along b": 46, "normal to the ab plane": "over 50", "along a": "over 50"}, "hole_density_of_states_mass_mₑ": 17, "effective_density_of_valence_states_at_300_K_per_cm3": 1.8e+21, "distance_to_the_next_valence_band_of_its_spin_eV": 2.31}, "structure": {"cell": {"a": 8.945, "b": 10.079, "c": 6.751, "beta": 131.69}, "sites": [["Rb", "4g", 0, 0.2819, 0], ["Nb", "2c", 0, 0, 0.5], ["Cl", "4h", 0, 0.2439, 0.5], ["Cl", "4i", 0.1932, 0, 0.9791], ["F", "4i", 0.2502, 0, 0.5831]], "relaxed_in": "r²SCAN+rVV10", "starting_structure": "a calculated one, made by putting other elements into a structure from the Materials Project or the Crystallography Open Database and relaxing it with the learned potential PET-OMat"}, "ground_state": {"method": "r²SCAN+rVV10", "program": "dft", "energy_above_hull_meV_per_atom": 0, "magnetic_order": "antiferromagnetic"}, "notes_on_the_results": {"notes": ["Electrons: 8.68 mₑ along b, 11.7 along a and 1200 normal to the ab plane, with a harmonic mean of 14.9. Their density-of-states mass, with all bands and valleys, is 9.57 mₑ. At the edge's own wavevector, the next band of its spin lies 0.10 eV higher. Among the states within 0.1 eV of the edge, that vertical distance falls to about 0.01 eV.", "Holes: 45.5 mₑ along b, 69 normal to the ab plane and 160 along a, with a harmonic mean of 70. Their density-of-states mass, with all bands and valleys, is 17.0 mₑ. At the edge's own wavevector, the next band of its spin lies 2.59 eV lower. Among the states within 0.1 eV of the edge, that vertical distance falls to about 2.31 eV.", "The gap of these bands, 1.29 eV, is well under HSE06's, 2.57, so their edges may be other states than the real ones, or have other shapes.", "The magnetic cell is twice as large as the crystal's primitive cell. That folds the bands, so the next band can be the same one, brought from another wavevector."], "on_the_method": {"known_error": "We have no test on magnets or on bands as narrow as its electrons' and holes', whose masses depend strongly on the functional, and whose real carriers often hop as small polarons."}}, "run_times": {"this_property": ["r²SCAN+rVV10 single point with band energies, 4 runs (18 atoms, 96 k-points, spin-polarised): from 25 s (bands at 34 k-points) to 1.8 min (bands at 320 k-points) on 16 vCPUs (Intel Xeon), summing to 4.3 min.", "BoltzTraP2, band interpolation and Boltzmann transport (18 atoms, 8 bands, 122 irreducible k-points): 6 s on 4 vCPUs (Intel Xeon).", "Together these used 70 vCPU-minutes."]}}